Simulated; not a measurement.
{"what": "the N 1s XPS line, atom by atom", "series": ["the N 1s line in this stack, by the atom's bonds and depth, with typical atoms of the commonest and the most unlike bondings", "the N 1s line of N in each bonding at an interface, from that of the amorphous Si₃N₄ there, by the stack"], "stack": "SiO₂ on Si₃N₄ (model 2)", "model": "The clean cell has 264 atoms and is 11.3 × 11.3 Å in the plane. It repeats 14 Å of amorphous Si₃N₄ and 12 Å of amorphous SiO₂, with no vacuum. The two glasses are one small, fully bonded network, of about 2.8 g/cm³ in the nitride and 2.3 in the oxide. 11% of the nitride's atoms are H, which its band edges and permittivity leave out. The cell is one of 48 networks that were annealed by switching bonds under a model of springs, with 17 H atoms on chosen sorts of site. The learned potential PET-MAD relaxed the lowest, and r²SCAN chose among eight for a low energy, a clean gap and a usual density. The cell was aged until 47 anneals and pushes with PET-MAD proposed nothing that r²SCAN put 0.01 eV lower. r²SCAN then relaxed its atoms and its period. A real interface has many local structures, and this is only one.", "method": "XPS binding energies by ΔSCF in VASP 6.6.1, with plane waves to 420 eV and PAW potentials, in the screened hybrid HSE06, the meta-GGA r²SCAN and the GGA PBEsol, each self-consistent. A binding energy is the total energy with one core electron taken from one atom, less the ground state's, with the atoms held. The valence electrons relax about the hole. The hole is spherical and has no spin, and the other core electrons are frozen, so there are no multiplets, spin–orbit splittings, satellites or widths. The structures were relaxed beforehand in our DFT code's HSE06. The runs have the one k-point (¼, ¼, ¼). The electron leaves the cell, and the hole's periodic images are removed by this study's own solution of Komsa and Pasquarello's model, with the layers' calculated optical permittivities. That leaves a lone hole at its nearest interface, with the thick layer on each side going on for ever, and with any layer of under 8.5 Å between them as it is. No layer has free carriers. The PAW files are H, N, O and Si_GW. VASP's warning from BRMIX comes once, as a charged cell's run starts from neutral atoms' densities, and is harmless there. Where mixing didn't settle, a run went on by direct minimisation, and any error from FEXCP is that first try's.", "known_errors": "Against measurements, this study's HSE06 values (r²SCAN's at metals) were off on average by 0.32 eV (28.4%) in 55 shifts of atoms at interfaces or defects (with the right sign in 50 of the 51 of 0.3 eV or more), 0.33 eV (12.1%) in 16 shifts between layers (with the right sign in 16 of the 16 of 0.3 eV or more) and 0.42 eV (42% of a typical shift of 1 eV) in 38 lines counted from another element's or from a metal's Fermi level. Our marks are 25% with nine right signs in ten for each of the first two groups, and 0.5 eV for the third. By those, the first misses. Without GeO₂'s values, whose miss led us to change Ge's PAW file, the first group was 0.29 eV (26.6%) off, and the first misses. 49 more measured values have no calculated one. A measured peak's assignment to a bonding is itself often inferred, and some were measured on another shell, as Ga's and Ge's 3d. As a test of the frozen core, HSE06's shifts between gas molecules were set against all-electron ΔSCF in PySCF: N 1s was, on average over 5 shifts, 0.07 eV (2%) off. In r²SCAN, a cell of twice the area moved six shifts in three clean stacks by up to 0.04 eV (4% of a shift of 1 eV), and a 4 × 4 mesh of k-points by up to 0.01. A shift between two layers includes this model's interface dipole. Its error can only be judged from the band offsets, which have the functional's own error too. In our DFT code's HSE06 its barrier for holes from amorphous Si₃N₄ into amorphous SiO₂, as a mean over its interfaces, is 0.03 eV (1%) over one laboratory's measurement.", "conventions": "A shift is positive where the binding energy is higher, and counts from a layer's mean line in the clean stack: N 1s from that of the amorphous Si₃N₄. A mean line is that of the layer's regular inner atoms, with their mean initial state and the mean screening of up to three of them. A shift's initial-state part is that of the core's Kohn–Sham level in the ground state, and its final-state part is the rest, which comes from how the hole is screened. Each binding energy is calculated as a difference from the same line in a gas, and put on an absolute scale by the measured N 1s at 405.56 eV in NH₃ (as given in Huang, J. Chem. Theory Comput., 20, 7990, 2024). A shift uses no measured value. The valence edge of amorphous Si₃N₄ is its bulk's, at the layer's middle in the clean stack, in each functional's own bands, and a crystal's includes spin–orbit coupling. Its distance from this cell's last filled level is our DFT code's, with r²SCAN's for PBEsol. A measurement from the Fermi level is higher by that level's height over the edge. An IAO charge is an atom's charge in our DFT code's intrinsic atomic orbitals, in HSE06, without the hole. Atoms keep their numbers in the clean stack. A depth counts from the plane that divides two layers, which an interface's own atoms can lie on either side of. Both interfaces are Si₃N₄ under SiO₂.", "mean_lines": [{"line": "N 1s", "layer": "amorphous Si₃N₄", "inner_atoms": 41, "of_which_a_hole_counts_in_the_mean": 3, "shift_eV": "the zero", "N 1s binding energy from the valence edge of amorphous Si₃N₄, eV": {"HSE06": 396.01, "r²SCAN": 396.57, "PBEsol": 396.96}, "standard_deviation_of_their_initial_state_shifts_in_PBEsol_eV": 0.35, "slope_of_the_layer's_initial_state_shifts_along_z_in_PBEsol_eV_per_nm": 0.07, "part of the line that is screening by the other layers, in the continuum model, eV": 0.04}], "atoms_with_a_hole": [{"atom": "N22", "place": "6.8 Å into the amorphous Si₃N₄ from interface 1", "bonds_angstrom": {"Si177": 1.683, "Si153": 1.716, "Si146": 1.733}, "bond_angles_degrees": [105, 107, 144], "iao_charge": -1.14, "N 1s shift, eV": {"HSE06": -0.04, "r²SCAN": -0.03, "PBEsol": -0.03}, "parts_of_PBEsol's_shift_eV": {"initial_state": -0.07, "final_state": 0.04}}, {"atom": "N58", "place": "6.6 Å into the amorphous Si₃N₄ from interface 1", "bonds_angstrom": {"Si181": 1.73, "Si172": 1.755, "Si151": 1.781}, "bond_angles_degrees": [88, 89, 118], "iao_charge": -1.14, "N 1s shift, eV": {"HSE06": -0.28, "r²SCAN": -0.28, "PBEsol": -0.27}, "parts_of_PBEsol's_shift_eV": {"initial_state": -0.26, "final_state": -0.01}}, {"atom": "N33", "place": "6.5 Å into the amorphous Si₃N₄ from interface 1", "bonds_angstrom": {"Si141": 1.7, "Si126": 1.745, "Si112": 1.751}, "bond_angles_degrees": [106, 120, 126], "iao_charge": -1.09, "N 1s shift, eV": {"HSE06": 0.31, "r²SCAN": 0.3, "PBEsol": 0.29}, "parts_of_PBEsol's_shift_eV": {"initial_state": 0.32, "final_state": -0.03}}, {"atom": "N82", "place": "3.6 Å into the amorphous Si₃N₄ from interface 1", "bonds_angstrom": {"H83": 1.01, "Si152": 1.722, "Si139": 1.738}, "bond_angles_degrees": [86, 122, 123], "iao_charge": -1.04, "N 1s shift, eV": {"HSE06": 0.23, "r²SCAN": 0.26, "PBEsol": 0.24}, "parts_of_PBEsol's_shift_eV": {"initial_state": -0.22, "final_state": 0.46}}, {"atom": "N78", "place": "1.0 Å into the amorphous Si₃N₄ from interface 1", "bonds_angstrom": {"H79": 1.007, "Si125": 1.687, "Si139": 1.707}, "bond_angles_degrees": [113, 120, 125], "iao_charge": -1.06, "N 1s shift, eV": {"HSE06": 0.6, "r²SCAN": 0.66, "PBEsol": 0.57}, "parts_of_PBEsol's_shift_eV": {"initial_state": -0.02, "final_state": 0.59}}, {"atom": "N43", "place": "0.4 Å into the amorphous SiO₂ from interface 1", "bonds_angstrom": {"Si169": 1.723, "Si192": 1.727, "Si158": 1.742}, "bond_angles_degrees": [104, 108, 124], "iao_charge": -1.15, "N 1s shift, eV": {"HSE06": 0.35, "r²SCAN": 0.34, "PBEsol": 0.34}, "parts_of_PBEsol's_shift_eV": {"initial_state": -0.02, "final_state": 0.36}}, {"atom": "N45", "place": "2.7 Å into the amorphous Si₃N₄ from interface 2", "bonds_angstrom": {"Si180": 1.741, "Si148": 1.744, "Si176": 1.793}, "bond_angles_degrees": [106, 109, 119], "iao_charge": -1.11, "N 1s shift, eV": {"HSE06": 0.22, "r²SCAN": 0.21, "PBEsol": 0.2}, "parts_of_PBEsol's_shift_eV": {"initial_state": 0.18, "final_state": 0.02}}], "agreement_of_the_functionals_on_those_shifts": {"margin": 0.1, "all methods": {"on_each_atom's_sign": {"agree": 6, "disagree": 0, "too_close_to_tell": 1}, "on_each_pair's_order": {"agree": 16, "disagree": 0, "too_close_to_tell": 5}}, "r²SCAN against HSE06": {"on_each_atom's_sign": {"agree": 6, "disagree": 0, "too_close_to_tell": 1}, "on_each_pair's_order": {"agree": 16, "disagree": 0, "too_close_to_tell": 5}, "mean_difference": 0.01, "mean_absolute_difference_as_percent_of_the_mean_size": 6.4, "mean_absolute_difference_in_changes_between_atoms_as_percent_of_their_mean_size": 8.8}, "PBEsol against HSE06": {"on_each_atom's_sign": {"agree": 6, "disagree": 0, "too_close_to_tell": 1}, "on_each_pair's_order": {"agree": 16, "disagree": 0, "too_close_to_tell": 5}, "mean_difference": -0.00714, "mean_absolute_difference_as_percent_of_the_mean_size": 5.4, "mean_absolute_difference_in_changes_between_atoms_as_percent_of_their_mean_size": 6.0}}, "PBEsol's initial-state shifts of all the N atoms, with no hole": [{"layer": "amorphous Si₃N₄", "bonded_to": "two Si and one H", "atoms": 14, "mean_eV": -0.17, "range_eV": [-0.85, 0.37]}, {"layer": "amorphous Si₃N₄", "bonded_to": "three Si", "atoms": 67, "mean_eV": 0.03, "range_eV": [-0.88, 0.88]}], "median minutes for one hole on 32 CPUs, with each functional starting from the last one's orbitals": {"PBEsol": 2.6, "r²SCAN": 3.4, "HSE06": 14.7}, "run_times": ["single points of the ground state in VASP, in PBEsol, then r²SCAN, then HSE06 (264 atoms): 2,723 s on 32 vCPUs (AMD EPYC).", "single points with a core hole in VASP, in PBEsol, then r²SCAN, then HSE06, 7 runs (264 atoms): 908 to 5,210 s each on 32 vCPUs (AMD EPYC, Intel Xeon)."]}